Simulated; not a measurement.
{"formula": "Sr2Ca8Zn", "space_group": "C2/m", "property": "magnetic moments under pressure", "method": {"name": "r²SCAN, from cells of slightly less and more volume with the shape and atoms relaxed, at 0 K", "program": "dft", "known_error": "In our tests of r²SCAN on three strongly magnetic metals, the net moment's fall with pressure was within 12% of the measured one in two of them, but three times too small in YFe₂, and in 29 crystals whose d ln m/d ln V was 1 or more, another meta-GGA found no magnetic order in half, and typically differed by a factor of two in the rest."}, "caution": "Some of these results are doubtful; see the notes after them.", "structure": {"cell": {"a": 20.039, "b": 6.07, "c": 7.702, "beta": 97.29}, "sites": [["Sr", "4i", 0.2863, 0, 0.3476], ["Ca", "4i", 0.0826, 0, 0.381], ["Ca", "4i", 0.1372, 0, 0.8847], ["Ca", "4i", 0.3342, 0, 0.8475], ["Ca", "4i", 0.4784, 0, 0.2337], ["Zn", "2a", 0, 0, 0]], "relaxed_in": "r²SCAN", "starting_structure": "a calculated one from the Alexandria database"}, "values": {"log_moment_slope_with_log_volume": -0.34, "hydrostatic_bulk_modulus_GPa": 16.4}, "ground_state": {"method": "r²SCAN", "program": "dft", "energy_above_hull_meV_per_atom": 66, "magnetic_order": "ferromagnetic", "kind_of_order_is_decided_in_this_method": false}, "notes_on_the_results": {"notes": ["With 2% less and more volume (steps of 0.02 in ln V), and the shape and atoms relaxed, in the same magnetic order, the pressure changes by +0.34 and −0.32 GPa, which is a bulk modulus of 16.4 GPa. Each 1% of volume changes a by 0.30%, b by 0.36% and c by 0.36%, and the angles too.", "The integral of the spin density's size, which is 0.27 μB per atom, changes by +0.66% when squeezed and by −0.71% when stretched, so d ln m/d ln V is −0.34. The net moment changes by +0.050 and −0.051 μB per formula unit.", "Its elastic constants didn't settle whether the structure is mechanically stable, and these results are for it with its symmetry kept.", "The remaining notes are on the crystal's structure and ground state.", "The magnetic order is undecided, since the lowest states are too close to rank with confidence. DFT often gives a metal weak moments that the real one lacks, so this one's may not be real."]}, "run_times": {"this_property": ["r²SCAN relaxation in a fixed cell, 9 runs (11 atoms, 200 k-points, spin-polarised): from 82 s (1 step) to 5.3 min (4 steps) on 16 vCPUs (Intel Xeon), summing to 27 min."]}}